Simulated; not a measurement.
{"formula": "Sc8PtSn2", "space_group": "C2/m", "property": "relaxed structure and formation energy", "method": {"name": "r²SCAN", "program": "dft", "known_error": "On alloys and other crystals with few anions or none in our tests, it missed measured formation enthalpies by 0.05 eV per atom and volumes by 1.5% on average. Its competing phases and elements may have used any of our builds. Put on one zero, their energies agreed within 0.13 meV per atom in nine of ten, but about one magnetic run in fifty ended in another state."}, "notes": ["A learned potential took the relaxation's first steps, and DFT finished it. No distortion of lower symmetry was looked for, except any that an order of spins or orbitals brings, so the crystal may be unstable against one.", "The values with spin–orbit coupling rest on a further run, with no atom moved and the spins started along c. All the others leave it out.", "The hull is built from a list of measured and predicted phases of these elements, in the same method. Most of those were relaxed by a learned potential and then loosely by DFT, which in a few left the potential's cell as it was.", "In our tests the cohesive energies of 22 transition metals missed by 0.4 eV per atom on average, and a compound carries its elements' errors in proportion.", "The states at the Fermi level are averaged over about 0.1 eV.", "A label such as Sc1 counts that element's sites, in the structure's order.", "The formation energy is relative to hcp Sc (ferromagnetic in r²SCAN, unlike the real metal; the moments lower that metal by about 40 meV per Sc atom), fcc Pt and grey Sn.", "Our list of phases has no other structure of this formula, so none was compared.", "r²SCAN puts grey tin, the reference for Sn, about 0.1 eV per atom too far below white tin, the metal (against the real difference in Mehl et al., arXiv:2010.07168). So a metal's formation energy can be about 0.1 eV too high for each Sn atom, as our fit to measured intermetallics also finds, with a wide scatter. That changes its energy above the hull only where elemental Sn is a competing phase."], "caution": "Some of these results are doubtful; see the notes after them.", "values": {"formation_energy_eV_per_atom": -0.548, "energy_above_hull_meV_per_atom": 108, "cohesive_energy_eV_per_atom": 4.59, "band_gap_eV": 0.0, "states_at_fermi_level_per_eV_per_atom": 0.66, "unenhanced_sommerfeld_coefficient_mJ_per_K2_per_mol_of_atoms": 1.57, "density_g_per_cm3": 5.18, "volume_Å3_per_atom": 23.09, "magnetic_order": "antiferromagnetic", "kind_of_order_is_decided_in_this_method": false, "net_moment_μB_per_formula_unit": 0.0, "formation_energy_with_spin_orbit_eV_per_atom": -0.549, "band_gap_with_spin_orbit_eV": 0.0, "states_at_fermi_level_with_spin_orbit_per_eV_per_atom": 0.67, "dimensions_of_bonding": 3, "is_polar": false, "nearest_neighbours_Å": {"Sc–Pt": 2.66, "Sc–Sn": 2.96}, "neighbours": {"Sc1": "1 Pt at 2.88 Å, 2 Sn at 3.13 Å and 10 Sc at 3.18 to 3.65 Å", "Sc2": "1 Pt at 2.66 Å, 3 Sn (2 at 2.98 and 1 at 3.09 Å) and 7 Sc at 3.10 to 3.56 Å", "Sc3": "4 Sn (1 at 2.97, 2 at 3.07 and 1 at 3.39 Å) and 8 Sc at 3.10 to 3.65 Å", "Sc4": "2 Pt at 2.77 Å, 1 Sn at 2.96 Å and 8 Sc at 2.96 to 3.51 Å", "Pt": "8 Sc (2 at 2.66, 4 at 2.77 and 2 at 2.88 Å) [cube]", "Sn": "10 Sc at 2.96 to 3.39 Å"}, "lowest_mixture_of_other_formulas": [{"formula": "Sc3Sn", "space_group": "P6_3/mmc", "share_of_atoms": 0.727, "formation_energy_eV_per_atom": -0.509, "structure_is_from": "the Materials Project"}, {"formula": "Sc2Pt", "space_group": "Pnma", "share_of_atoms": 0.273, "formation_energy_eV_per_atom": -1.047, "structure_is_from": "the Materials Project"}], "energy_above_that_mixture_meV_per_atom": 108}, "structure": {"cell": {"a": 18.219, "b": 4.694, "c": 6.177, "beta": 105.95}, "sites": [["Sc", "4i", 0.0891, 0, 0.4644], ["Sc", "4i", 0.1474, 0, 0.0126], ["Sc", "4i", 0.2778, 0, 0.6763], ["Sc", "4i", 0.4802, 0, 0.2168], ["Pt", "2a", 0, 0, 0], ["Sn", "4i", 0.321, 0, 0.2458]], "relaxed_in": "r²SCAN", "before_relaxation": {"source": "a calculated one from the Alexandria database", "space_group": "C2/m", "cell": {"a": 18.188, "b": 4.709, "c": 6.174, "beta": 106.12}, "sites": [["Sc", "4i", 0.09, 0, 0.4643], ["Sc", "4i", 0.1477, 0, 0.0069], ["Sc", "4i", 0.2781, 0, 0.6783], ["Sc", "4i", 0.4803, 0, 0.2185], ["Pt", "2a", 0, 0, 0], ["Sn", "4i", 0.3206, 0, 0.2471]]}}, "notes_on_the_results": {"notes": ["The magnetic order is undecided, since the lowest states are too close to rank with confidence. DFT often gives a metal weak moments that the real one lacks, so this one's may not be real."]}, "run_times": {"relaxation_and_ground_state": ["The learned potential PET-MAD, first guess at the structure, which DFT may not use (11 atoms): 18 s on 4 vCPUs (Intel Xeon).", "r²SCAN single point, 2 runs (11 atoms): 15 s (200 k-points, light settings) and 17 s (36 k-points, spin-polarised) on 4 vCPUs (AMD EPYC).", "r²SCAN single point, 34 runs (spin-polarised): from 15 s (11 atoms, 200 k-points, light settings) to 4.1 min (22 atoms, 120 k-points, light settings) on 16 vCPUs, summing to 50 min.", "r²SCAN relaxation, 2 runs (spin-polarised): 74 s (11 atoms, 196 k-points, 7 steps) and 2.6 min (22 atoms, 216 k-points, 5 steps) on 16 vCPUs.", "r²SCAN single point with band energies (22 atoms, 216 k-points, bands at 161 k-points, spin-polarised): 2.3 min on 16 vCPUs (Intel Xeon).", "r²SCAN single point with density of states (22 atoms, 36 k-points, 288-point k-mesh for the density of states, spin-polarised): 64 s on 16 vCPUs (Intel Xeon).", "r²SCAN+SOC single point with density of states (22 atoms, 36 k-points, 288-point k-mesh for the density of states): 4.1 min on 16 vCPUs (Intel Xeon).", "Together these used 16 vCPU-hours."]}}